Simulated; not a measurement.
{"formula": "In4SnBi4", "space_group": "I4/m", "property": "electric field gradients and quadrupole couplings", "method": {"name": "r²SCAN+rVV10", "program": "dft", "known_error": "In our tests on 74 crystals, 83 quadrupole couplings of various elements lay typically 10% from the measured ones, and within 25% four times in five, though small ones can be far off."}, "notes": ["The gradients are for atoms at rest. Vzz is the tensor's principal value of largest size. A coupling is the size of eQVzz/h, for the isotope's tabulated quadrupole moment Q (Stone, IAEA, INDC(NDS)-0833, 2021, and for Bi arXiv:2503.19488). The gradients are calculated with harder PAW data than usual, which can change the gradients at elements other than Bi by about a tenth.", "Spin–orbit coupling is left out, which can move the gradients at and beside In, Sn and Bi. In our tests it moved some heavy elements' by next to nothing, and Bi's in Bi₂Se₃ by over half."], "caution": "Some of these results are doubtful; see the notes after them.", "values": {"sites": {"In": {"Vzz_1e21_V_per_m2": 3.66, "asymmetry": 0.2, "isotope": "115In", "quadrupole_coupling_size_MHz": 68.3, "highest_NQR_line_MHz": 11.3}, "Sn": {"Vzz_1e21_V_per_m2": -7.44, "asymmetry": 0.0}, "Bi": {"Vzz_1e21_V_per_m2": 11.7, "asymmetry": 0.24, "Vzz_axis": "at right angles to c", "isotope": "209Bi", "quadrupole_coupling_size_MHz": 120, "highest_NQR_line_MHz": 19.8}}}, "structure": {"cell": {"a": 10.887, "c": 4.357}, "sites": [["In", "8h", 0.3313, 0.3488, 0], ["Sn", "2a", 0, 0, 0], ["Bi", "8h", 0.0408, 0.3237, 0]], "relaxed_in": "r²SCAN+rVV10", "starting_structure": "a calculated one from the Alexandria database"}, "ground_state": {"method": "r²SCAN+rVV10", "program": "dft", "energy_above_hull_meV_per_atom": 131, "magnetic_order": "none"}, "notes_on_the_results": {"notes": ["At Bi, a coarser mesh of k-points changes the gradient by 6%.", "By Löwdin's projections, Bi's p orbital along the axis of Vzz holds 0.98 electrons, and the two across it 1.02 each on average. These counts move charge from anions to cations, so they compare only between sites with like neighbours, and to about 0.03 electron. In our tests an imbalance of under 0.2 electron followed the gradient poorly.", "At In and Sn, a coarser mesh of k-points may change the gradient by up to a quarter, or by 0.04 × 10²¹ V/m² where it is small.", "The remaining notes are on the crystal's structure and ground state.", "Started from a learned potential's guess instead, DFT relaxes the crystal into another form, with space group I4/m and 29.19 Å³ per atom, which is 8 meV per atom lower, and which the energy above the hull doesn't count."]}, "run_times": {"this_property": ["r²SCAN+rVV10 single point with electric field gradients, 2 runs (9 atoms, 800 eV cutoff): 40 s (1,029 k-points) and 61 s (1,536 k-points) on 16 vCPUs (AMD EPYC).", "r²SCAN+rVV10 single point (9 atoms, 375 k-points): 11 s on 16 vCPUs (AMD EPYC).", "Together these used 30 vCPU-minutes."]}}